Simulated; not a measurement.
{"formula": "SnI2O6F2", "space_group": "P2_1", "property": "relaxed structure and formation energy", "method": {"name": "r²SCAN+rVV10", "program": "our DFT code", "known_error": "On layered crystals in our tests, it missed measured formation enthalpies by 0.08 eV per atom and volumes by 1.9% on average. Its competing phases and elements may have used any of our builds. Put on one zero, their energies agreed within 0.13 meV per atom in nine of ten, but about one magnetic run in fifty ended in another state."}, "notes": ["A learned potential took the relaxation's first steps, and DFT finished it. No distortion of lower symmetry was looked for, except any that an order of spins or orbitals brings, so the crystal may be unstable against one.", "The values with spin–orbit coupling rest on a further run, with no atom moved. All the others leave it out. In our tests on six compounds, our DFT code and VASP differed by 0.01 eV per atom on average in the coupling's effect on the formation energy.", "The hull is built from a list of measured and predicted phases of these elements, in the same method. Most of those were relaxed by a learned potential and then loosely by DFT, which in a few left the potential's cell as it was.", "A label such as I1 counts that element's sites, in the structure's order.", "Our list of phases has no other structure of this formula, so none was compared.", "The gap in r²SCAN+rVV10 is typically 20 to 30% too narrow, by our tests."], "structure": {"cell": {"a": 5.421, "b": 9.868, "c": 6.157, "beta": 104.79}, "sites": [["Sn", "2a", 0.1947, 0, 0.289], ["I", "2a", 0.1966, 0.3885, 0.358], ["I", "2a", 0.4115, 0.619, 0.0592], ["O", "2a", 0.0512, 0.8741, 0.4869], ["O", "2a", 0.1393, 0.5667, 0.2856], ["O", "2a", 0.1402, 0.607, 0.8092], ["O", "2a", 0.3463, 0.1349, 0.1058], ["O", "2a", 0.4628, 0.4025, 0.6116], ["O", "2a", 0.4769, 0.4412, 0.1241], ["F", "2a", 0.0978, 0.8634, 0.0479], ["F", "2a", 0.2931, 0.1363, 0.5338]], "relaxed_in": "r²SCAN+rVV10", "before_relaxation": {"source": "a measured one from the Crystallography Open Database", "space_group": "P2_1", "cell": {"a": 5.436, "b": 9.91, "c": 6.281, "beta": 105.44}, "sites": [["Sn", "2a", 0.1947, 0, 0.2876], ["I", "2a", 0.1921, 0.3917, 0.3663], ["I", "2a", 0.4173, 0.6159, 0.0545], ["O", "2a", 0.0485, 0.8746, 0.4782], ["O", "2a", 0.1385, 0.5664, 0.2924], ["O", "2a", 0.1386, 0.609, 0.8178], ["O", "2a", 0.3485, 0.1345, 0.1102], ["O", "2a", 0.4662, 0.3982, 0.6099], ["O", "2a", 0.4762, 0.4409, 0.1213], ["F", "2a", 0.1011, 0.8681, 0.0487], ["F", "2a", 0.2881, 0.1345, 0.5265]]}}, "values": {"formation_energy_eV_per_atom": -1.099, "energy_above_hull_meV_per_atom": 0, "cohesive_energy_eV_per_atom": 3.39, "band_gap_eV": 4.01, "gap_is_direct": false, "least_direct_gap_eV": 4.06, "density_g_per_cm3": 5.28, "volume_Å3_per_atom": 14.48, "magnetic_order": "none", "formation_energy_with_spin_orbit_eV_per_atom": -1.084, "band_gap_with_spin_orbit_eV": 3.97, "least_direct_gap_with_spin_orbit_eV": 4.02, "dimensions_of_bonding": 2, "is_polar": true, "nearest_neighbours_Å": {"I–O": 1.81, "Sn–F": 1.97}, "neighbours": {"Sn": "2 F at 1.97 and 1.99 Å and 4 O (1 at 2.03, 1 at 2.04 and 2 at 2.05 Å) [SnF₂O₄ octahedron, angles 85 to 96°]", "I1 and I2": "4 O (3 at 1.81 to 1.86 and 1 at 2.33 to 2.40 Å) [IO₃ trigonal pyramid]", "O1, O3, O4 and O5": "1 I at 1.84 to 1.86 Å and 1 Sn at 2.03 to 2.05 Å (I–O–Sn 133 to 138°)", "O2 and O6": "2 I (1 at 1.81 to 1.82 and 1 at 2.33 to 2.40 Å) (103 to 105° apart)", "F1 and F2": "1 Sn at 1.97 to 1.99 Å"}, "lowest_mixture_of_other_formulas": [{"formula": "IO2F", "space_group": "P2_12_12_1", "share_of_atoms": 0.727, "formation_energy_eV_per_atom": -0.747, "structure_is_from": "the Materials Project"}, {"formula": "SnO2", "space_group": "P4_2/mnm", "share_of_atoms": 0.273, "formation_energy_eV_per_atom": -1.953, "structure_is_from": "the Materials Project"}], "energy_above_that_mixture_meV_per_atom": -23}, "measured": ["Measured at an unlisted temperature: a = 5.436 Å, b = 9.910 Å, c = 6.281 Å and β = 105.44° (Luo et al., Chemistry of Materials, 2020; COD 4003498). The relaxed volume is 2.4% smaller. In the measured cell, the relaxed fractional coordinates put every atom within 0.08 Å of its measured place.", "Measured: band gap 4.08 eV.", "Measured: volume 14.82 Å³/atom (293 K, diffraction)."], "notes_on_the_results": {"notes": ["Through its 4 O and 2 F, Sn shares corners with 4 I. Through its 4 O, each I shares an edge with 1 I, and corners with 2 Sn.", "The strongest bonds, judged by their lengths, form layers, and the shortest contact between those is I–F at 2.71 Å.", "The formation energy is relative to grey Sn, solid I₂, O₂ molecules and F₂ molecules.", "The relaxed crystal is itself among the listed phases, and the Materials Project or the COD lists a sample in its space group.", "No moments survive from a start with parallel spins.", "The band gap is indirect, from a point near k = (0.32, 0, −0.24) to the zone-boundary point k = (0, 0, 0.5). The least direct gap lies at the zone-boundary point k = (0, 0, 0.5). Here k is in the reciprocal axes of the conventional cell."]}, "run_times": {"relaxation_and_ground_state": ["The learned potential PET-MAD, first guess at the structure, which DFT may not use (22 atoms): 16 s on 4 vCPUs (AMD EPYC).", "Our DFT code, r²SCAN+rVV10 single point (22 atoms, 32 k-points, spin-polarised): 16 s on 16 vCPUs (AMD EPYC).", "Our DFT code, r²SCAN+rVV10 single point (22 atoms, 18 k-points): 17 s on 4 vCPUs (AMD EPYC).", "Our DFT code, r²SCAN+rVV10 relaxation, 2 runs (22 atoms): 20 s (126 k-points, 2 steps) and 36 s (32 k-points, 12 steps) on 16 vCPUs (AMD EPYC).", "Our DFT code, r²SCAN+rVV10 single point with band energies, 2 runs (22 atoms, 32 k-points): 13 s (bands at 35 k-points) and 29 s (bands at 96 k-points) on 16 vCPUs (AMD EPYC).", "Our DFT code, r²SCAN+rVV10+SOC single point with band energies (22 atoms, 18 k-points, bands at 13 k-points): 32 s on 16 vCPUs (AMD EPYC).", "Together these used 41 vCPU-minutes."]}}